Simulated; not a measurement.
{"formula": "PtAu(SO4)2", "space_group": "C2/m", "property": "magnetic ordering temperature, exchange couplings and magnons", "method": {"name": "r²SCAN fit to collinear orders' energies, with a classical Monte Carlo", "program": "The DFT code and UppASD 6.0.2", "known_error": "On insulators in our tests, it came within a quarter of the measured ordering temperature for 8 of 17, and was mostly too high."}, "notes": ["The couplings are from the energies of collinear orders, with the relaxed crystal held. 10 runs were made, in cells of up to 24 atoms. The k-meshes have 54 to 72 points.", "The magnons are from linear spin-wave theory without anisotropy.", "The Curie–Weiss temperature is much rougher than an ordering temperature, and can have the wrong sign where couplings compete.", "A coupling's neighbours are the number of such pairs that an atom of its first site has, on average.", "With the same couplings, quantum spins S would have mean-field and Curie–Weiss temperatures (S + 1)/S times as large as these classical ones.", "The values leave out spin–orbit coupling.", "The remaining notes are on the crystal's structure and ground state.", "With spin–orbit coupling a gap in r²SCAN is usually too narrow, so it needn't be nearer the real one than the gap without.", "The magnetic orders were compared without spin–orbit coupling, which is strong on Pt, and can change which is lowest.", "r²SCAN can choose the wrong magnetic order, or give one to a crystal that really has none."], "caution": "The crystal's structure or ground state is in some doubt; see the notes after the results.", "structure": {"cell": {"a": 8.718, "b": 5.131, "c": 8.217, "beta": 105.29}, "sites": [["Pt", "2a", 0, 0, 0], ["Au", "2c", 0, 0, 0.5], ["S", "4i", 0.3305, 0, 0.7973], ["O", "4i", 0.2368, 0, 0.6201], ["O", "4i", 0.2453, 0, 0.9262], ["O", "8j", 0.0625, 0.2645, 0.1878]], "relaxed_in": "r²SCAN", "starting_structure": "a calculated one from the Alexandria database"}, "values": {"neel_temperature_K": 22, "mean_field_temperature_K": 38, "curie_weiss_temperature_K": -45, "model_keeps_the_order": true, "magnon_bandwidth_meV": 22, "fastest_magnon_speed_km_per_s": 14, "slowest_magnon_speed_km_per_s": 4.8, "mean_spins_with_what_they_induce_μB": {"Pt": 1.0}, "chief_couplings": [{"pair": "Pt–Pt", "distance_Å": 5.06, "neighbours": 4, "spins": "opposed", "J_meV": -2.61}, {"pair": "Pt–Pt", "distance_Å": 5.13, "neighbours": 2, "spins": "parallel", "J_meV": -0.43}, {"pair": "Pt–Pt", "distance_Å": 8.22, "neighbours": 2, "spins": "opposed", "J_meV": -0.19}]}, "ground_state": {"method": "r²SCAN", "program": "dft", "energy_above_hull_meV_per_atom": 83, "magnetic_order": "antiferromagnetic"}, "notes_on_the_results": {"notes": ["They are fitted to E = −Σ J e·e over pairs of unit vectors, so a positive J favours parallel spins. There are 4 couplings, out to 8.6 Å, which take in those of longer bonds. Of the couplings, 1 is too small to tell from none, and taken as none. The fit misses the energies by 0.11 meV per spin, where those energies span 11 meV per spin.", "All of one atom's couplings add up to: Pt +9.93 meV. In such a sum each counts as positive where it favours this order. In the model, parallel spins lie 11 meV per spin above this order, with the structure held.", "In the model this order is stable against every small turn, so no spiral, canting or other order lies lower.", "The remaining notes are on the crystal's structure and ground state.", "Without a U, the gap in r²SCAN of a compound with moments on an open d shell can be several times too narrow."]}, "run_times": {"this_property": ["r²SCAN single point, 10 runs (24 atoms, spin-polarised): from 8 s (54 k-points) to 17 s (72 k-points) on 16 vCPUs (AMD EPYC), summing to 2.1 min.", "UppASD, classical Heisenberg Monte Carlo temperature scan with the model's ground state and spin waves (2 spins and 8 couplings per cell, supercells of some thousands of spins): 21 s on 16 vCPUs (AMD EPYC).", "Together these used 40 vCPU-minutes."]}}